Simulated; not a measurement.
{"formula": "V5O4(BO3)2", "space_group": "P2_12_12", "property": "effective masses", "method": {"name": "r²SCAN+U without spin–orbit coupling or phonons, as the bare bands' conductivity masses, averaged over each edge's carriers at 300 K", "program": "The DFT code and BoltzTraP2 26.3.1"}, "notes": ["A carrier's mass is the harmonic mean over directions.", "The distance to the next band is the least at one k-point, among the states within 0.1 eV of the edge.", "The moments are held in their order, which a real crystal may have lost at 300 K. Another order, even of nearly the same energy, can halve or double a heavy mass.", "Values are capped at 50 mₑ. A heavier mass is only rough, and the interpolation's noise can make it far too light.", "These masses can depend strongly on the U, and with the same U two codes differed by a quarter in one of our tests. Real carriers in such a crystal may hop as small polarons, which are left out.", "The remaining notes are on the crystal's structure and ground state.", "In our tests on oxides, the gap in r²SCAN with a U missed measured ones by 0.5 eV on average, and was about as often too wide as too narrow.", "r²SCAN+U can choose the wrong magnetic order, or give one to a crystal that really has none.", "With a U, an order of the d orbitals can distort a crystal far more than it really does."], "caution": "Some of these results are doubtful; see the notes after them.", "structure": {"cell": {"a": 9.298, "b": 12.236, "c": 3.042}, "sites": [["V", "2a", 0, 0, 0.0226], ["V", "4c", 0.0137, 0.2906, 0.0159], ["V", "4c", 0.2455, 0.6109, 0.5047], ["B", "4c", 0.2159, 0.8569, 0.514], ["O", "4c", 0.1092, 0.1482, 0.9817], ["O", "4c", 0.1215, 0.589, 0.0092], ["O", "4c", 0.1317, 0.7633, 0.5172], ["O", "4c", 0.1377, 0.3455, 0.4938], ["O", "4c", 0.1527, 0.9577, 0.5175]], "relaxed_in": "r²SCAN+U (U = 1 eV on V)", "starting_structure": "a calculated one from the Materials Project"}, "values": {"electron_mass_mₑ": 7.2, "electron_masses_by_direction_mₑ": {"along a": 3.1, "along c": 15, "along b": 41}, "electron_density_of_states_mass_mₑ": 8.0, "effective_density_of_conduction_states_at_300_K_per_cm3": 5.6e+20, "distance_to_the_next_conduction_band_of_its_spin_eV": 0.0, "hole_mass_mₑ": "over 50", "hole_masses_by_direction_mₑ": {"along c": "over 50", "along b": "over 50", "along a": "over 50"}, "hole_density_of_states_mass_mₑ": 19, "effective_density_of_valence_states_at_300_K_per_cm3": 2.2e+21, "distance_to_the_next_valence_band_of_its_spin_eV": 0.0}, "ground_state": {"method": "r²SCAN+U", "program": "dft", "energy_above_hull_meV_per_atom": 39, "magnetic_order": "antiferromagnetic"}, "notes_on_the_results": {"notes": ["Holes: 60 mₑ along c, 61 along b and 78 along a, with a harmonic mean of 66. Their density-of-states mass, with all bands and valleys, is 19.5 mₑ. At the edge's own wavevector, the next band of its spin lies 0.05 eV lower. Among the states within 0.1 eV of the edge, that vertical distance falls to zero.", "The gap of these bands, 0.59 eV, is well under HSE06's, 1.69, but HSE06 can overstate the gaps of such compounds, so either may be the nearer.", "The real crystal may be a metal, without these band edges.", "The magnetic cell is twice as large as the crystal's primitive cell. That folds the bands, so the next band can be the same one, brought from another wavevector.", "The remaining notes are on the crystal's structure and ground state.", "The crystal's relaxation began in space group Pbam with 34 atoms in the primitive cell, and didn't keep that symmetry.", "Against the structure on which the magnetic orders were first compared, the lowest one's relaxation shifts atoms by up to 0.08 Å."], "on_the_method": {"known_error": "We have no test on magnets or on bands as narrow as its electrons' and holes', whose masses depend strongly on the functional and the U, and whose real carriers often hop as small polarons."}}, "run_times": {"this_property": ["r²SCAN+U single point with band energies, 6 runs (68 atoms, 80 k-points, spin-polarised): from 82 s (bands at 1 k-point) to 14 min (bands at 320 k-points) on 16 vCPUs (AMD EPYC), summing to 38 min.", "BoltzTraP2, band interpolation and Boltzmann transport (68 atoms, 20 bands, 171 irreducible k-points): 6 s on 4 vCPUs (Intel Xeon).", "Together these used 10 vCPU-hours."]}}